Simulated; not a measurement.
{"series": "Interstitial H, in a stack of amorphous Ta₂O₅ between TiN(001) electrodes, by its depth", "what_changes": "its depth", "about": "These values are gathered from the members' own records, and the series may have further members that aren't given here. A pair of members is compared in the methods that have both. The methods disagree on it if two put it in opposite orders, each by more than any stated margin, and it's otherwise too close to tell if one is within that margin. Signs are counted likewise. A percentage is null where the mean size is within the margin. Agreement between methods doesn't show that they're right.", "quantities": [{"quantity": "the formation energy at the electrode's Fermi level, with atoms from their elements, in eV", "methods_and_checks": ["Plane-wave PAW DFT, with waves that fade out about a cutoff of 510 eV and end at 561, a shifted 2×2×1 k-mesh and 0.2 eV of Gaussian smearing, extrapolated to none. The meta-GGA r²SCAN relaxed all the atoms, and so did the screened hybrid HSE06 for a defect that was put over 3.5 Å into the oxide. The other values, with the meta-GGA LAK's and the GGA PBEsol's, are single points on r²SCAN's structures. Each functional's last run had a search for lower electronic states, and a free spin unless a note says otherwise. A hybrid gives the oxide the widest gap of these, and is the least suited to the metal. Against 10 measured barriers for electrons, in stacks with stoichiometric interfaces, HSE06 was 1.34 eV off on average (42% of their size), mostly too low. That failed our check, as it did no better between like cases than predicting no change. Against 8 measured barriers for electrons, in stacks with oxidised interfaces, HSE06 was 0.80 eV off on average (25% of their size), mostly too low. That failed our check, as it did no better between like cases than predicting no change. A defect's shift of the barrier had the measured sign in 9 of 9 cases in HSE06, as a median over sites, though 7 of those medians were under 0.1 eV. No formation energy or size of a shift was checked. The members also differ in their sites' own bonding. The cell is neutral, so any charge on the defect comes from the electrodes, whose Fermi level sets it. Every value is for this cell's 8.6 × 10¹³ defects per cm², with no correction to a lone defect. Inside the oxide that density favours smaller charges, lowers a positive defect's levels and raises a negative one's. No value has vibrations or temperature."], "members": [{"member": "1.1 Å from the electrode's outer plane at interface 1", "note": "In HSE06, LAK, r²SCAN and PBEsol the oxide's inner atoms hold a little charge at the Fermi level, in the tails of the electrode's states or in states of their own.", "HSE06": 0.45, "LAK": 0.56, "r²SCAN": 0.46, "PBEsol": 0.18}, {"member": "5.7 Å from the electrode's outer plane at interface 1, in the amorphous Ta₂O₅", "note": "Its charge state is −1 in HSE06, LAK and r²SCAN. In HSE06 and r²SCAN the bonding also changed over 5 Å from the defect (O214–Ta228), which is particular to this model, and the bands' shifts include that dipole. In LAK and r²SCAN the oxide's inner atoms hold a little charge at the Fermi level, in the tails of the electrode's states or in states of their own.", "HSE06": 0.18, "LAK": 0.26, "r²SCAN": 0.26}], "agreement": {"margin": 0.05, "all methods": {"on_each_member's_sign": {"agree": 2, "disagree": 0}, "on_each_pair's_order": {"agree": 1, "disagree": 0}}, "LAK against HSE06": {"on_each_member's_sign": {"agree": 2, "disagree": 0}, "on_each_pair's_order": {"agree": 1, "disagree": 0}, "mean_difference": 0.095, "mean_absolute_difference_as_percent_of_the_mean_size": 30.2, "mean_absolute_difference_in_changes_between_members_as_percent_of_their_mean_size": 11.1}, "r²SCAN against HSE06": {"on_each_member's_sign": {"agree": 2, "disagree": 0}, "on_each_pair's_order": {"agree": 1, "disagree": 0}, "mean_difference": 0.045, "mean_absolute_difference_as_percent_of_the_mean_size": 14.3, "mean_absolute_difference_in_changes_between_members_as_percent_of_their_mean_size": 25.9}}}]}